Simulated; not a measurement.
{"formula": "La2NiTiO6", "space_group": "P2_1/c", "property": "infrared spectrum", "method": {"name": "r²SCAN+U (U = 2.4 eV on Ni and 1.4 eV on Ti), from the harmonic vibrations at Γ and the Born charges, with those charges from Berry phases, and with the electronic permittivity in HSE06", "program": "dft", "known_error": "In our tests of r²SCAN on 200 measured infrared and Raman lines of 41 crystals, half of the frequencies were within 1.6% and nine in ten within 7%, soft ones worst, but no intensity was compared with a measurement; none of those tests was on a magnet."}, "notes": ["By symmetry, the optical modes are 12Ag + 12Bg, seen in Raman spectra alone; and 17Au + 16Bu, seen in infrared spectra alone.", "Only a few kinds of bond are examined in naming a mode's motion, so it may also stretch others.", "The lines are at their harmonic, transverse frequencies. Stability away from Γ wasn't calculated. Intensities are areas, averaged over directions and for a mole of the formula as it's written. A relative one has the largest as 100, and is null where symmetry forbids the line. Brackets give the direction of the field that is absorbed. Only the main shares of the kinetic energy are given.", "The remaining notes are on the crystal's structure and ground state.", "In our tests on oxides of divalent Mn or Ni, the gap in r²SCAN with a U was mostly too narrow, by up to 1.8 eV.", "r²SCAN+U can choose the wrong magnetic order, or give one to a crystal that really has none."], "caution": "Some of these results are doubtful; see the notes after them.", "values": {"infrared_active_lines": 33, "strongest_line_cm-1": 365, "its_intensity_km_per_mol": 1321, "total_intensity_km_per_mol": 11455, "highest_polar_longitudinal_frequency_cm-1": 686, "lines": [{"frequency_cm-1": 84, "symmetry": "Au (∥ b)", "relative_intensity": 0, "raman_active": false, "kinetic_energy": "La 92%"}, {"frequency_cm-1": 88, "symmetry": "Ag", "relative_intensity": null, "raman_active": true, "kinetic_energy": "La 90%"}, {"frequency_cm-1": 103, "symmetry": "Bg", "relative_intensity": null, "raman_active": true, "kinetic_energy": "La 96%"}, {"frequency_cm-1": 103, "symmetry": "Bu (⊥ b)", "relative_intensity": 1, "raman_active": false, "kinetic_energy": "La 87%"}, {"frequency_cm-1": 106, "symmetry": "Au (∥ b)", "relative_intensity": 0, "raman_active": false, "kinetic_energy": "La 83%"}, {"frequency_cm-1": 127, "symmetry": "Ag", "relative_intensity": null, "raman_active": true, "kinetic_energy": "La 66%, O 34%"}, {"frequency_cm-1": 136, "symmetry": "Ag", "relative_intensity": null, "raman_active": true, "kinetic_energy": "La 98%"}, {"frequency_cm-1": 141, "symmetry": "Bg", "relative_intensity": null, "raman_active": true, "kinetic_energy": "La 98%"}, {"frequency_cm-1": 148, "symmetry": "Bg", "relative_intensity": null, "raman_active": true, "kinetic_energy": "O 76%, La 24%"}, {"frequency_cm-1": 155, "symmetry": "Bu (⊥ b)", "relative_intensity": 56, "raman_active": false, "kinetic_energy": "La 38%, O 37%, Ni 18%"}, {"frequency_cm-1": 156, "symmetry": "Au (∥ b)", "relative_intensity": 56, "raman_active": false, "kinetic_energy": "La 39%, O 31%, Ni 20%"}, {"frequency_cm-1": 161, "symmetry": "Bu (⊥ b)", "relative_intensity": 52, "raman_active": false, "kinetic_energy": "La 36%, O 31%, Ni 23%"}, {"frequency_cm-1": 169, "symmetry": "Au (∥ b)", "relative_intensity": 0, "raman_active": false, "kinetic_energy": "Ni 50%, O 32%"}, {"frequency_cm-1": 171, "symmetry": "Bu (⊥ b)", "relative_intensity": 0, "raman_active": false, "kinetic_energy": "Ni 54%, O 26%, Ti 17%"}, {"frequency_cm-1": 171, "symmetry": "Bg", "relative_intensity": null, "raman_active": true, "kinetic_energy": "O 62%, La 38%"}, {"frequency_cm-1": 179, "symmetry": "Bg", "relative_intensity": null, "raman_active": true, "kinetic_energy": "O 69%, La 31%"}, {"frequency_cm-1": 185, "symmetry": "Ag", "relative_intensity": null, "raman_active": true, "kinetic_energy": "O 57%, La 43%"}, {"frequency_cm-1": 204, "symmetry": "Au (∥ b)", "relative_intensity": 0, "raman_active": false, "kinetic_energy": "Ni 75%, Ti 17%"}, {"frequency_cm-1": 237, "symmetry": "Au (∥ b)", "relative_intensity": 7, "raman_active": false, "kinetic_energy": "O 61%, Ti 25%"}, {"frequency_cm-1": 239, "symmetry": "Bu (⊥ b)", "relative_intensity": 6, "raman_active": false, "kinetic_energy": "O 60%, Ni 23%"}, {"frequency_cm-1": 250, "symmetry": "Au (∥ b)", "relative_intensity": 19, "raman_active": false, "kinetic_energy": "O 69%, Ni 26%"}, {"frequency_cm-1": 254, "symmetry": "Ag", "relative_intensity": null, "raman_active": true, "kinetic_energy": "O 99%"}, {"frequency_cm-1": 260, "symmetry": "Bu (⊥ b)", "relative_intensity": 68, "raman_active": false, "kinetic_energy": "Ni 51%, O 48%"}, {"frequency_cm-1": 264, "symmetry": "Au (∥ b)", "relative_intensity": 60, "raman_active": false, "kinetic_energy": "Ni 55%, O 42%"}, {"frequency_cm-1": 269, "symmetry": "Bu (⊥ b)", "relative_intensity": 49, "raman_active": false, "kinetic_energy": "Ni 60%, O 32%"}, {"frequency_cm-1": 290, "symmetry": "Au (∥ b)", "relative_intensity": 2, "raman_active": false, "kinetic_energy": "O 59%, Ti 30%"}, {"frequency_cm-1": 295, "symmetry": "Au (∥ b)", "relative_intensity": 1, "raman_active": false, "kinetic_energy": "O 63%, Ni 17%"}, {"frequency_cm-1": 300, "symmetry": "Ag", "relative_intensity": null, "raman_active": true, "kinetic_energy": "O 98%"}, {"frequency_cm-1": 305, "symmetry": "Bu (⊥ b)", "relative_intensity": 27, "raman_active": false, "kinetic_energy": "O 76%, Ni 19%"}, {"frequency_cm-1": 309, "symmetry": "Bg", "relative_intensity": null, "raman_active": true, "kinetic_energy": "O 91%"}, {"frequency_cm-1": 319, "symmetry": "Bu (⊥ b)", "relative_intensity": 11, "raman_active": false, "kinetic_energy": "O 70%"}, {"frequency_cm-1": 335, "symmetry": "Au (∥ b)", "relative_intensity": 6, "raman_active": false, "kinetic_energy": "O 65%, Ti 27%"}, {"frequency_cm-1": 343, "symmetry": "Ag", "relative_intensity": null, "raman_active": true, "kinetic_energy": "O 99%"}, {"frequency_cm-1": 351, "symmetry": "Bu (⊥ b)", "relative_intensity": 53, "raman_active": false, "kinetic_energy": "Ti 49%, O 41%"}, {"frequency_cm-1": 365, "symmetry": "Bu (⊥ b)", "relative_intensity": 100, "raman_active": false, "kinetic_energy": "Ti 62%, O 36%"}, {"frequency_cm-1": 366, "symmetry": "Au (∥ b)", "relative_intensity": 66, "raman_active": false, "kinetic_energy": "Ti 62%, O 35%"}, {"frequency_cm-1": 368, "symmetry": "Bu (⊥ b)", "relative_intensity": 78, "raman_active": false, "kinetic_energy": "Ti 51%, O 46%"}, {"frequency_cm-1": 372, "symmetry": "Bg", "relative_intensity": null, "raman_active": true, "kinetic_energy": "O 98%"}, {"frequency_cm-1": 418, "symmetry": "Au (∥ b)", "relative_intensity": 13, "raman_active": false, "kinetic_energy": "O 53%, Ti 37%"}, {"frequency_cm-1": 419, "symmetry": "Bg", "relative_intensity": null, "raman_active": true, "kinetic_energy": "O 99%"}, {"frequency_cm-1": 427, "symmetry": "Ag", "relative_intensity": null, "raman_active": true, "kinetic_energy": "O 100%"}, {"frequency_cm-1": 433, "symmetry": "Ag", "relative_intensity": null, "raman_active": true, "kinetic_energy": "O 100%"}, {"frequency_cm-1": 441, "symmetry": "Bu (⊥ b)", "relative_intensity": 0, "raman_active": false, "kinetic_energy": "O 74%, Ti 20%"}, {"frequency_cm-1": 478, "symmetry": "Au (∥ b)", "relative_intensity": 5, "raman_active": false, "kinetic_energy": "O 94%", "motion": "stretches Ni–O"}, {"frequency_cm-1": 482, "symmetry": "Ag", "relative_intensity": null, "raman_active": true, "kinetic_energy": "O 100%", "motion": "stretches Ni–O and Ti–O"}, {"frequency_cm-1": 484, "symmetry": "Bg", "relative_intensity": null, "raman_active": true, "kinetic_energy": "O 100%", "motion": "stretches Ni–O and Ti–O"}, {"frequency_cm-1": 493, "symmetry": "Ag", "relative_intensity": null, "raman_active": true, "kinetic_energy": "O 100%", "motion": "stretches Ni–O and Ti–O"}, {"frequency_cm-1": 499, "symmetry": "Bu (⊥ b)", "relative_intensity": 1, "raman_active": false, "kinetic_energy": "O 93%", "motion": "stretches Ti–O and Ni–O"}, {"frequency_cm-1": 502, "symmetry": "Bg", "relative_intensity": null, "raman_active": true, "kinetic_energy": "O 100%"}, {"frequency_cm-1": 510, "symmetry": "Au (∥ b)", "relative_intensity": 44, "raman_active": false, "kinetic_energy": "O 95%", "motion": "stretches Ti–O and Ni–O"}, {"frequency_cm-1": 519, "symmetry": "Au (∥ b)", "relative_intensity": 2, "raman_active": false, "kinetic_energy": "O 93%", "motion": "stretches Ti–O and Ni–O"}, {"frequency_cm-1": 523, "symmetry": "Bu (⊥ b)", "relative_intensity": 47, "raman_active": false, "kinetic_energy": "O 96%", "motion": "stretches Ti–O and Ni–O"}, {"frequency_cm-1": 539, "symmetry": "Bu (⊥ b)", "relative_intensity": 33, "raman_active": false, "kinetic_energy": "O 96%", "motion": "stretches Ti–O and Ni–O"}, {"frequency_cm-1": 550, "symmetry": "Au (∥ b)", "relative_intensity": 0, "raman_active": false, "kinetic_energy": "O 73%, Ti 26%", "motion": "stretches Ti–O"}, {"frequency_cm-1": 627, "symmetry": "Bg", "relative_intensity": null, "raman_active": true, "kinetic_energy": "O 98%", "motion": "stretches Ni–O and Ti–O"}, {"frequency_cm-1": 691, "symmetry": "Bg", "relative_intensity": null, "raman_active": true, "kinetic_energy": "O 100%", "motion": "stretches Ti–O and Ni–O"}, {"frequency_cm-1": 710, "symmetry": "Ag", "relative_intensity": null, "raman_active": true, "kinetic_energy": "O 100%", "motion": "stretches Ti–O and Ni–O"}]}, "structure": {"cell": {"a": 5.552, "b": 5.588, "c": 9.622, "beta": 125.27}, "sites": [["La", "4e", 0.2422, 0.0353, 0.7492], ["Ni", "2a", 0, 0, 0], ["Ti", "2d", 0.5, 0, 0.5], ["O", "4e", 0.1808, 0.2066, 0.4596], ["O", "4e", 0.2521, 0.72, 0.4578], ["O", "4e", 0.3348, 0.0176, 0.2571]], "relaxed_in": "r²SCAN+U (U = 2.4 eV on Ni and 1.4 eV on Ti)", "starting_structure": "a calculated one from the Open Quantum Materials Database"}, "ground_state": {"method": "r²SCAN+U", "program": "dft", "energy_above_hull_meV_per_atom": 0, "magnetic_order": "antiferromagnetic"}, "notes_on_the_results": {"notes": ["The field's k-mesh was a little too coarse. So HSE06's response is corrected by half of the change that PBEsol+U shows from that mesh to a converged one, since HSE06's electronic permittivity changed by about that share in our tests. Uncorrected, the mean electronic permittivity is 4.86. In our tests HSE06's electronic permittivity was 5% below the measured one in MnO, and 7 to 25% below PBEsol+U's in four oxides.", "The Born charges, as means over directions and each element's atoms, are 4.30 for La, 2.24 for Ni, 5.48 for Ti and −2.72 for O. A line's dipole needn't follow from the mean Born charges, since their principal values run from −3.71 to −2.02 for O."]}, "run_times": {"this_property": ["r²SCAN+U finite-difference Γ-point phonons with their ground state (40 atoms, 16 k-points, spin-polarised): 54 min on 16 vCPUs (AMD EPYC).", "r²SCAN+U single point with Berry-phase polarisation, 31 runs (40 atoms, 36 k-points, spin-polarised): 1.8 to 6.0 min each on 16 vCPUs (AMD EPYC), summing to 2.4 h.", "HSE06 single point (40 atoms, 9 k-points, spin-polarised): 51 s on 16 vCPUs (AMD EPYC).", "HSE06 DFPT permittivity and Born charges with their ground state (40 atoms, 9 k-points, spin-polarised): 22 min on 32 vCPUs (AMD EPYC).", "PBEsol+U single point, 2 runs (40 atoms, spin-polarised): 49 s (16 k-points) and 71 s (80 k-points) on 4 vCPUs.", "PBEsol+U single point with band energies (40 atoms, 80 k-points, bands at 61 k-points, spin-polarised): 5 s on one H100 GPU.", "PBEsol+U single point with band energies (40 atoms, 80 k-points, bands at 11 k-points, spin-polarised): 33 s on 16 vCPUs (Intel Xeon).", "PBEsol+U DFPT permittivity and Born charges with their ground state (40 atoms, 9 k-points, spin-polarised): 3.9 min on 16 vCPUs (Intel Xeon).", "PBEsol+U DFPT permittivity and Born charges with their ground state (40 atoms, 16 k-points, 96-point k-mesh for the field's response in a reduced basis, spin-polarised): 7.6 min on one H100 GPU.", "Together these used 66 vCPU-hours and 7.7 min of an H100."]}}